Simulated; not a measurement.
{"material": "amorphous In₈₈Mg₁₂ oxide", "family": "amorphous oxide semiconductors", "design": {"base": "In", "second": "Mg", "second_percent": 12, "third": null, "third_percent": 0, "fourth": null, "fourth_percent": 0}, "nominal_atomic_percent": {"In": 36.07, "Mg": 4.92, "O": 59.02}, "method": "One cell of this glass, which learned potentials quenched from the melt and DFT then relaxed. One cell's values scatter about the glass's. Springs kept the hot anions from pairing. So fast a quench leaves more disorder than a real glass has, and the composition may really crystallise or unmix. VASP then calculated the cells in r²SCAN+rVV10 at one k-point, without spin. A cell counts as relaxed if no force is over 0.15 eV/Å. A learned potential proposes how the ions follow a strain or a field, and directions in which it slides are pinned. That can leave one cell's modulus a fifth too high. The moduli are Voigt's averages, an upper bound. Neighbours are counted within 1.32 times the cation's usual distance to its three nearest anions, and their means are over the cations. The mean bond length averages each kind of bond's median. The formation energy is from the elements' crystals and molecules, whose runs had their own cutoff and k-meshes, with no correction. The electrons' responses are plain r²SCAN's. The spectrum is of independent electrons on a finer mesh, with the empty bands raised by HSE06's shift. Tauc's line is fitted where α is 30,000 to 200,000 per cm, and no gap is given where it ends well below the cells' lowest transitions. The index is at 633 nm, from ε∞ in a finite field, with that spectrum's dispersion.", "check_against_measurements": {"summary": "Against measurements on dense films and bulk glasses of oxides and oxynitrides, this method's mean error, and its root-mean-square error in a change, were: density 1% low and 5% (45 cases); Young's modulus 18% low and 21% (29 cases); index 1% high and 3% (34 cases); dielectric constant κ 3% low and 37% (76 cases); Tauc gap 13% low and 23% (31 cases, and 1 with no value). Over amorphous materials of all sorts, they were 1% high and 2% for 50 bond lengths, and 1% high and 13% for 53 coordination numbers. No formation energy or thermal conductivity was compared.", "properties": {"density": {"bar": "met", "least_change_taken_as_resolved": "12%"}, "Young's modulus": {"bar": "missed, with an error in a change of 21% (23% among films), against a bar of 11% and 64% for predicting no change", "least_change_taken_as_resolved": "26%"}, "refractive index": {"bar": "missed, with an error in a change of 4.1% among films, against a bar of 3.5% and 19% for predicting no change", "least_change_taken_as_resolved": "7%"}, "dielectric constant κ": {"bar": "missed, with an error in a change of 37% (45% among films), against a bar of 15% and 90% for predicting no change", "least_change_taken_as_resolved": "57%"}, "mean bond length": {"bar": "missed, with an error in a change of 2.7% among films, against a bar of 2% and 22% for predicting no change", "least_change_taken_as_resolved": "4%"}, "mean coordination number": {"bar": "missed, with an error in a change of 13% (15% among films), against a bar of 10% and 69% for predicting no change", "least_change_taken_as_resolved": "17%"}}}, "atoms_in_the_cell": {"In": 36, "Mg": 5, "O": 59}, "density_g_per_cm3": 6.58, "youngs_modulus_gpa": 104.552, "mean_coordination": 5.585, "mean_bond_length_angstrom": 2.144, "formation_energy_ev_per_atom": -1.879, "bulk_modulus_gpa": 112.699, "shear_modulus_gpa": 38.856, "failures": [], "structure_from_the_learned_potential": {"cubic_cell_side_angstrom": 10.964, "positions_angstrom": {"In": [[7.026, 9.537, 5.331], [7.115, 6.88, 8.031], [10.926, 7.088, 7.916], [7.855, 2.019, 3.345], [3.615, 10.783, 9.444], [6.2, 6.88, 3.009], [10.694, 4.418, 3.394], [3.26, 2.016, 6.926], [5.731, 2.294, 9.761], [6.475, 4.733, 5.482], [1.954, 10.056, 6.649], [2.437, 9.655, 1.751], [9.661, 9.882, 6.856], [9.673, 1.922, 5.944], [3.652, 5.128, 7.865], [0.127, 7.216, 1.555], [6.901, 9.925, 9.089], [0.733, 5.136, 10.17], [9.162, 6.78, 5.192], [10.366, 1.96, 1.134], [1.355, 1.347, 4.122], [4.483, 8.062, 6.396], [3.086, 6.081, 1.893], [5.419, 5.209, 10.775], [2.599, 2.415, 1.23], [8.772, 4.037, 8.376], [6.434, 1.65, 6.624], [10.748, 9.651, 10.036], [2.932, 7.782, 9.737], [3.422, 4.078, 4.546], [5.811, 10.919, 1.042], [8.83, 9.662, 2.477], [4.447, 0.604, 3.829], [8.251, 4.42, 0.707], [1.617, 6.922, 4.641], [0.833, 2.096, 9.043]], "Mg": [[8.806, 1.304, 9.455], [0.917, 4.4, 6.564], [5.205, 3.344, 2.201], [5.96, 7.99, 0.247], [8.714, 6.924, 10.607]], "O": [[1.792, 6.551, 0.334], [1.992, 6.315, 8.626], [7.645, 2.801, 5.239], [7.388, 8.049, 9.78], [6.342, 8.946, 7.27], [0.134, 0.294, 5.613], [3.421, 9.089, 8.034], [1.964, 5.208, 3.396], [4.872, 4.066, 9.115], [7.112, 6.276, 1.061], [3.604, 2.421, 3.132], [2.135, 3.483, 8.016], [10.069, 5.612, 0.625], [10.442, 7.598, 9.863], [5.652, 8.158, 4.619], [3.809, 4.293, 1.078], [4.781, 6.892, 9.811], [4.683, 7.276, 1.646], [5.233, 4.813, 3.646], [7.638, 5.927, 4.153], [2.103, 0.657, 8.189], [9.216, 2.922, 10.565], [1.929, 2.878, 5.439], [1.641, 0.521, 2.185], [8.279, 0.297, 6.183], [2.748, 5.484, 5.981], [4.303, 10.219, 2.326], [8.976, 7.859, 7.038], [10.784, 0.724, 10.411], [10.668, 4.949, 8.363], [7.379, 2.422, 8.326], [6.068, 1.515, 2.526], [8.984, 10.366, 8.831], [0.718, 2.79, 2.57], [1.15, 3.156, 10.831], [4.896, 3.204, 6.064], [2.985, 0.441, 5.353], [0.14, 6.367, 5.995], [10.389, 3.734, 5.324], [0.434, 9.213, 7.803], [1.841, 7.911, 2.669], [7.999, 5.313, 6.829], [6.357, 3.484, 0.569], [10.022, 2.217, 7.969], [6.992, 9.218, 1.681], [5.343, 6.202, 6.946], [9.007, 3.489, 2.43], [10.27, 9.056, 1.163], [10.493, 6.494, 3.449], [9.263, 0.721, 2.568], [8.818, 8.909, 4.439], [4.056, 1.335, 10.963], [4.894, 1.061, 8.099], [7.795, 5.397, 9.625], [7.034, 0.674, 10.399], [2.095, 9.516, 10.617], [5.9, 0.278, 5.168], [2.654, 8.489, 5.454], [5.136, 9.659, 10.377]]}}, "structure_relaxed_by_dft": {"cubic_cell_side_angstrom": 10.948, "positions_angstrom": {"In": [[6.986, 9.571, 5.322], [7.078, 6.862, 8.032], [10.918, 7.073, 7.927], [7.805, 2.039, 3.315], [3.618, 10.762, 9.436], [6.322, 7.094, 2.905], [10.658, 4.427, 3.373], [3.239, 1.997, 6.936], [5.733, 2.306, 9.786], [6.44, 4.774, 5.418], [1.945, 10.027, 6.655], [2.388, 9.63, 1.728], [9.633, 9.858, 6.82], [9.618, 1.928, 5.927], [3.685, 5.089, 7.827], [0.155, 7.189, 1.522], [6.9, 9.942, 9.029], [0.813, 5.105, 10.145], [9.135, 6.743, 5.214], [10.324, 1.976, 1.132], [1.328, 1.346, 4.135], [4.465, 8.042, 6.36], [3.092, 6.053, 1.956], [5.328, 5.232, 10.839], [2.578, 2.377, 1.247], [8.763, 4.047, 8.341], [6.396, 1.692, 6.621], [10.745, 9.651, 10.006], [2.988, 7.755, 9.71], [3.396, 4.047, 4.558], [5.798, 10.864, 1.044], [8.874, 9.637, 2.511], [4.395, 0.539, 3.807], [8.242, 4.448, 0.686], [1.592, 6.899, 4.645], [0.817, 2.092, 9.034]], "Mg": [[8.79, 1.315, 9.433], [0.897, 4.387, 6.568], [5.165, 3.31, 2.219], [6.008, 7.957, 0.151], [8.736, 6.927, 10.573]], "O": [[1.869, 6.535, 0.331], [2.019, 6.301, 8.602], [7.598, 2.82, 5.213], [7.44, 8.087, 9.738], [6.323, 8.927, 7.243], [0.09, 0.287, 5.6], [3.436, 9.076, 8.009], [1.921, 5.17, 3.41], [4.826, 4.061, 9.177], [7.244, 6.352, 1.033], [3.568, 2.375, 3.156], [2.129, 3.481, 8.034], [10.125, 5.56, 0.616], [10.476, 7.597, 9.894], [5.605, 8.214, 4.562], [3.753, 4.246, 1.11], [4.864, 6.871, 9.681], [4.767, 7.079, 1.495], [5.187, 4.758, 3.645], [7.585, 6.003, 4.121], [2.087, 0.644, 8.194], [9.183, 2.925, 10.54], [1.896, 2.865, 5.467], [1.634, 0.507, 2.201], [8.225, 0.311, 6.191], [2.745, 5.486, 5.97], [4.287, 10.118, 2.306], [8.971, 7.837, 7.057], [10.755, 0.73, 10.406], [10.667, 4.942, 8.362], [7.356, 2.439, 8.325], [6.027, 1.474, 2.509], [8.985, 10.376, 8.795], [0.688, 2.769, 2.588], [1.147, 3.128, 10.833], [4.85, 3.242, 6.136], [2.952, 0.424, 5.358], [0.13, 6.336, 6.0], [10.344, 3.737, 5.305], [0.427, 9.193, 7.799], [1.883, 7.863, 2.666], [7.985, 5.311, 6.779], [6.338, 3.526, 0.61], [10.0, 2.224, 7.943], [6.988, 9.133, 1.775], [5.344, 6.189, 6.882], [8.965, 3.504, 2.421], [10.33, 9.074, 1.195], [10.459, 6.515, 3.438], [9.209, 0.727, 2.55], [8.801, 8.911, 4.478], [4.063, 1.307, 0.027], [4.899, 1.049, 8.117], [7.811, 5.416, 9.584], [7.034, 0.668, 10.405], [2.108, 9.493, 10.577], [5.845, 0.319, 5.171], [2.625, 8.47, 5.442], [5.147, 9.619, 10.357]]}}, "run_times": ["melt and quench on the learned potential PET-MAD-S 1.6 (with VASP's single points, to correct its pressure), 6 runs (100 atoms): 3,429 to 8,575 s each on 16 vCPUs (AMD EPYC, Intel Xeon).", "r²SCAN+rVV10 relaxation in VASP, 6 runs (100 atoms): 562 to 2,569 s each on 16 vCPUs (AMD EPYC, Intel Xeon).", "r²SCAN response to a field in VASP, 4 runs (100 atoms): 2,502 to 6,013 s each on 16 vCPUs (AMD EPYC).", "r²SCAN+rVV10 force constants in VASP, 4 runs (100 atoms): 1,245 to 1,435 s each on 16 vCPUs (AMD EPYC, Intel Xeon).", "r²SCAN+rVV10 elastic constants in VASP, 6 runs (100 atoms): 1,219 to 2,636 s each on 16 vCPUs (AMD EPYC, Intel Xeon).", "HSE06 levels in VASP, 4 runs (100 atoms): 247 to 424 s each on 16 vCPUs (AMD EPYC).", "r²SCAN optical spectrum in VASP, 4 runs (100 atoms): 966 to 2,299 s each on 16 vCPUs (AMD EPYC, Intel Xeon)."]}